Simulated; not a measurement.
{"material": "Be on In₂AsP(110)", "family": "semiconductors under one contact", "design": {"semiconductor": "In2AsP", "face": "(110)", "contact": "Be"}, "name": "Be on In₂AsP(110)", "semiconductor": "In2AsP", "semiconductor_face": "(110)", "contact": "Be", "contact_structure": "hcp", "contact_space_group": "P6_3/mmc", "spin": "none, so any magnetic order is left out", "terminating_element": null, "segregated_element": null, "method": "Periodic cells of alternating semiconductor and contact, each with two interfaces and its own orientation of the contact, which takes the strain. The learned potential PET-MAD chose each cell's endings and arrangement. Our DFT code then relaxed all but the semiconductor's middle in r²SCAN (PAW, 480 eV). A barrier joins r²SCAN's Fermi level to the bulk's HSE06 band edges through the electrostatic potential in that middle, with spin–orbit coupling in the valence edge. It and the interface energy are means of the cell's two interfaces. The interface energy is against the bulk semiconductor and the strained contact, whose strain energy is the learned potential's, at the chemical potentials given, which are in the middle of any range that is left free, and against the pure element for any added atoms. That with no reservoir has each cell at the potentials that favour it least, of those that the two crystals allow with the difference between the two mixed elements held as given. A relaxation has settled once its forces are under 0.12 eV/Å and the next step promises under 0.03 eV, or once they are under 0.35 eV/Å and two steps have gained under 0.03 eV.", "check_against_measurements": {"summary": "The calculated electron barriers were compared with 84 published values, for cleanly laid metals and a few silicides on 16 semiconductors, and their difference between two semiconductors under one contact was 0.42 eV off (root mean square), or 0.38 eV without two partly finished cases. Diamond, SiC, GaN and ZnO were then set aside, as their barriers had been 0.6 to 1.2 eV off in separate checks of changing the contact, and on the other eleven it was 0.30 eV off, against 0.58 eV for predicting none, with barriers that were 0.16 eV too low on average, and nearly 0.4 eV on ZnS, ZnTe and CdTe. The difference between two contacts on one III–V crystal was worse than predicting none, and so was that between two nitrides or other such compounds on Si or Ge. On Ge, counting a later comparison, six of the seven contacts that were calculated under 0.35 eV measure 0.49 to 0.60. The ordered alloys, InAs, GaSb, AlSb, AlP, BP, BAs, BeTe, CdSe, the polar faces of CdS, compound contacts on any of these but Si and Ge, hole barriers, interface energies and the effect of changing the face are unchecked.", "properties": {"electron barrier": {"bar": "missed, with an error in a change of 0.42 eV, against a bar of 0.40 and 1.50 for predicting no change, once two partly finished cases are counted", "least_change_taken_as_resolved": "0.45 eV"}}, "failed": {"a barrier's change between two contacts on one III–V crystal": "an error in a change of 0.22 eV, against a bar of 0.40 and 0.17 for predicting no change", "a barrier's change between two nitrides or other such compounds on Si or Ge": "an error in a change of 0.36 eV, against a bar of 0.40 and 0.26 for predicting no change"}}, "notes": ["arsenic's chemical potential is against its layers as r²SCAN relaxed them, which lie much further apart than in grey arsenic", "every interface is clean and at 0 K; the search lets the outer 3 to 4 Å of each crystal mix, which for a reactive metal can take up most or all of the contact, as that may be only 11 Å thick", "the search is short and can miss the lowest arrangement, and the barriers have no image lowering or band bending", "the k-mesh is shifted to leave out the zone's centre, so states at a band's very edge aren't sampled; a negative barrier means that the Fermi level lies in the band, and its size is rough", "VASP supplied the band edges' small steps from the k-mesh to the true extrema, and the spin–orbit shift", "the two mixed elements' chemical potentials differ as the energies of formation of InAs and InP do, or as nearly as the contact allows", "In₂AsP is an ordered crystal, which stands for the alloy with equal parts"], "caution": "Some of these results are doubtful; see the notes after them.", "electron_barrier_eV": -0.43, "hole_barrier_eV": 1.18, "hse06_band_gap_eV": 0.75, "interface_energy_J_per_m2": 1.58, "interface_energy_with_no_reservoir_J_per_m2": 1.66, "values_are": "means over the cells", "cells_without_a_result": 0, "barrier_standard_error_eV": 0.08, "barrier_standard_error_is": "from the 0.14 eV by which such a contact's cells usually scatter", "chemical_potentials_against_the_elements_eV": {"In": -0.37, "As": -0.39, "P": -0.37, "Be": 0.0}, "cells": [{"contact_face": "(0001)", "contact_strains_percent": [2.4, -1.1], "area_angstrom2": 76.5, "formula": "As21Be136In39P18", "electron_barrier_eV": -0.51, "hole_barrier_eV": 1.26, "interface_energy_J_per_m2": 1.69, "k_mesh": [4, 2, 1], "largest_force_eV_per_angstrom": 0.088, "relaxation_settled": true, "thickest_mixed_layer_angstrom": 0.0, "contact_atoms": 136, "contact_atoms_over_3.6_angstrom_from_the_semiconductors": 102, "structure_from_the_learned_potential": {"lattice_angstrom": [[0.0, 6.001, 0.0], [-12.744, 0.0, 0.0], [-2.313, -1.59, 42.402]], "species": ["Be", "Be", "Be", "Be", "Be", "Be", "Be", "Be", "Be", "Be", "Be", "Be", "Be", "Be", "Be", "Be", "Be", "Be", "Be", "Be", "Be", "Be", "Be", "Be", "Be", "Be", "Be", "Be", "Be", "Be", "Be", "Be", "Be", "Be", "As", "As", "As", "In", "In", "In", "In", "In", "In", "P", "P", "P", "As", "As", "As", "In", "In", "In", "P", "P", "P", "In", "In", "In", "As", "As", "As", "In", "In", "In", "In", "P", "In", "P", "In", "P", "As", "As", "As", "In", "In", "In", "In", "P", "In", "P", "In", "P", "As", "As", "As", "In", "In", "In", "In", "P", "In", "P", "In", "P", "In", "In", "In", "As", "As", "As", "P", "P", "In", "P", "In", "In", "In", "In", "In", "As", "As", "As", "Be", "Be", "Be", "Be", "Be", "Be", "Be", "Be", "Be", "Be", "Be", "Be", "Be", "Be", "Be", "Be", "Be", "Be", "Be", "Be", "Be", "Be", "Be", "Be", "Be", "Be", "Be", "Be", "Be", "Be", "Be", "Be", "Be", "Be", "Be", "Be", "Be", "Be", "Be", "Be", "Be", "Be", "Be", "Be", "Be", "Be", "Be", "Be", "Be", "Be", "Be", "Be", "Be", "Be", "Be", "Be", "Be", "Be", "Be", "Be", "Be", "Be", "Be", "Be", "Be", "Be", "Be", "Be", "Be", "Be", "Be", "Be", "Be", "Be", "Be", "Be", "Be", "Be", "Be", "Be", "Be", "Be", "Be", "Be", "Be", "Be", "Be", "Be", "Be", "Be", "Be", "Be", "Be", "Be", "Be", "Be", "Be", "Be", "Be", "Be", "Be", "Be"], "cartesian_positions_angstrom": [[-3.887, 1.977, -17.847], [-6.143, 2.312, -17.841], [-1.639, 1.612, -17.838], [-9.886, 0.93, -17.825], [-10.641, 3.021, -17.819], [-12.122, 1.255, -17.809], [-2.389, 3.738, -17.803], [-8.395, 2.682, -17.798], [-3.144, 5.871, -17.792], [-7.637, 0.574, -17.785], [-9.131, 4.815, -17.78], [-0.878, 5.507, -17.78], [-11.39, 5.145, -17.777], [-4.636, 4.106, -17.776], [-5.375, 0.23, -17.775], [-0.142, 3.372, -17.766], [-6.878, 4.452, -17.761], [-2.665, 2.388, -16.106], [-7.169, 3.121, -16.082], [-4.925, 2.753, -16.068], [-10.145, 5.672, -16.037], [-0.441, 2.046, -16.037], [-8.676, 1.401, -16.018], [-1.9, 0.352, -16.018], [-10.902, 1.71, -16.006], [-9.398, 3.515, -15.986], [-4.138, 0.718, -15.985], [-11.658, 3.848, -15.976], [-6.403, 1.058, -15.972], [-1.157, 4.213, -15.961], [-3.37, 4.607, -15.959], [-5.614, 4.964, -15.917], [-7.89, 5.306, -15.899], [-12.398, 5.972, -15.868], [-12.713, 4.631, -13.901], [-4.333, 4.484, -13.868], [-8.409, 4.426, -13.85], [-2.092, 2.91, -13.757], [-10.611, 2.888, -13.728], [-6.341, 2.699, -13.714], [-8.513, 0.02, -11.71], [-4.228, 0.042, -11.708], [0.004, 0.114, -11.666], [-2.125, 1.514, -11.653], [-10.603, 1.502, -11.638], [-6.369, 1.415, -11.583], [0.003, 4.505, -9.592], [-4.235, 4.499, -9.583], [-8.494, 4.502, -9.572], [-6.367, 2.966, -9.519], [-2.123, 2.964, -9.514], [-10.61, 2.972, -9.508], [-10.622, 1.491, -7.434], [-2.121, 1.49, -7.436], [-6.369, 1.496, -7.433], [-4.25, 0.046, -7.425], [-0.0, 0.045, -7.423], [-8.493, 0.053, -7.42], [-8.496, 4.501, -5.309], [-4.248, 4.501, -5.309], [-12.744, 4.501, -5.309], [-10.62, 2.953, -5.309], [-6.372, 2.953, -5.309], [-2.124, 2.953, -5.309], [-8.496, 0.047, -3.186], [-10.62, 1.5, -3.186], [-4.248, 0.047, -3.186], [-6.372, 1.5, -3.186], [-12.744, 0.047, -3.186], [-2.124, 1.5, -3.186], [-8.496, 4.501, -1.062], [-4.248, 4.501, -1.062], [-12.744, 4.501, -1.062], [-10.62, 2.953, -1.062], [-6.372, 2.953, -1.062], [-2.124, 2.953, -1.062], [-8.496, 0.047, 1.062], [-10.62, 1.5, 1.062], [-4.248, 0.047, 1.062], [-6.372, 1.5, 1.062], [-12.744, 0.047, 1.062], [-2.124, 1.5, 1.062], [-8.496, 4.501, 3.186], [-4.248, 4.501, 3.186], [-12.744, 4.501, 3.186], [-10.62, 2.953, 3.186], [-6.372, 2.953, 3.186], [-2.124, 2.953, 3.186], [-8.496, 0.047, 5.309], [-10.62, 1.5, 5.309], [-4.248, 0.047, 5.309], [-6.372, 1.5, 5.309], [-12.744, 0.047, 5.309], [-2.124, 1.5, 5.309], [-6.373, 2.977, 7.382], [-10.637, 2.978, 7.384], [-2.121, 2.971, 7.389], [-8.493, 4.499, 7.459], [-0.014, 4.513, 7.478], [-4.248, 4.513, 7.487], [-10.649, 1.415, 9.438], [-2.12, 1.489, 9.516], [-8.49, 0.079, 9.546], [-6.386, 1.546, 9.531], [-4.272, 0.128, 9.557], [-0.029, 5.998, 9.648], [-10.511, 2.69, 11.566], [-2.159, 2.85, 11.622], [-6.385, 2.966, 11.628], [-8.6, 4.576, 11.722], [-12.636, 4.35, 11.78], [-4.239, 4.674, 11.816], [-3.951, 0.064, 13.77], [-12.2, 5.397, 13.776], [-9.912, 5.019, 13.8], [-7.69, 4.645, 13.831], [-10.691, 1.139, 13.841], [-3.196, 3.91, 13.848], [-0.983, 3.582, 13.848], [-5.477, 4.268, 13.852], [-6.215, 0.413, 13.874], [-2.461, 1.782, 13.894], [-1.696, 5.734, 13.892], [-4.73, 2.12, 13.897], [-8.442, 0.786, 13.896], [-9.222, 2.834, 13.902], [-11.467, 3.213, 13.913], [-0.215, 1.463, 13.91], [-6.97, 2.455, 13.973], [-1.981, 4.415, 15.644], [-8.725, 5.47, 15.652], [-10.973, 5.828, 15.65], [-10.222, 3.712, 15.654], [-6.473, 5.107, 15.659], [-0.482, 0.169, 15.659], [-7.982, 3.337, 15.668], [-4.988, 0.855, 15.666], [-3.482, 2.631, 15.671], [-12.476, 4.065, 15.666], [-4.228, 4.758, 15.667], [-2.734, 0.522, 15.679], [-1.234, 2.282, 15.682], [-11.717, 1.933, 15.686], [-5.719, 2.975, 15.691], [-9.492, 1.581, 15.696], [-7.217, 1.215, 15.711], [-5.451, 4.271, 17.455], [-4.7, 2.151, 17.467], [-3.953, 0.034, 17.454], [-7.703, 4.63, 17.453], [-6.95, 2.508, 17.481], [-6.2, 0.391, 17.468], [-9.95, 4.988, 17.447], [-9.2, 2.869, 17.463], [-8.454, 0.746, 17.466], [-12.199, 5.34, 17.452], [-11.447, 3.221, 17.455], [-10.701, 1.104, 17.475], [-1.702, 5.689, 17.459], [-0.952, 3.572, 17.451], [-0.205, 1.452, 17.467], [-3.201, 3.918, 17.448], [-2.451, 1.802, 17.48], [-5.727, 2.984, 19.25], [-4.977, 0.866, 19.241], [-4.228, 4.748, 19.241], [-7.977, 3.34, 19.248], [-7.227, 1.221, 19.254], [-6.478, 5.102, 19.24], [-10.226, 3.695, 19.241], [-9.475, 1.578, 19.252], [-8.727, 5.458, 19.241], [-12.476, 4.048, 19.242], [-11.724, 1.932, 19.251], [-10.976, 5.814, 19.238], [-1.98, 4.397, 19.238], [-1.229, 2.282, 19.252], [-0.481, 0.164, 19.24], [-3.477, 2.633, 19.249], [-2.729, 0.514, 19.246], [-5.451, 4.271, 21.027], [-4.701, 2.154, 21.032], [-3.952, 0.032, 21.017], [-7.702, 4.626, 21.03], [-6.951, 2.509, 21.037], [-6.201, 0.386, 21.025], [-9.951, 4.979, 21.027], [-9.2, 2.864, 21.038], [-8.452, 0.743, 21.024], [-12.197, 5.331, 21.02], [-11.447, 3.216, 21.03], [-10.699, 1.097, 21.034], [-1.703, 5.679, 21.027], [-0.953, 3.566, 21.032], [-0.202, 1.449, 21.03], [-3.202, 3.918, 21.029], [-2.452, 1.8, 21.038], [-5.729, 2.981, 22.823], [-4.973, 0.861, 22.791], [-4.229, 4.744, 22.808], [-7.978, 3.34, 22.831], [-7.227, 1.225, 22.808], [-6.481, 5.097, 22.809], [-10.228, 3.692, 22.826], [-9.477, 1.576, 22.814], [-8.726, 5.454, 22.802], [-12.478, 4.044, 22.815], [-11.725, 1.93, 22.822], [-10.975, 5.809, 22.808], [-1.982, 4.39, 22.822], [-1.233, 2.274, 22.827], [-0.478, 0.157, 22.79], [-3.477, 2.627, 22.824], [-2.726, 0.511, 22.805]]}, "structure_relaxed_in_r2scan": {"lattice_angstrom": [[0.0, 6.001, 0.0], [-12.744, 0.0, 0.0], [-2.329, -1.599, 42.35]], "species": ["Be", "Be", "Be", "Be", "Be", "Be", "Be", "Be", "Be", "Be", "Be", "Be", "Be", "Be", "Be", "Be", "Be", "Be", "Be", "Be", "Be", "Be", "Be", "Be", "Be", "Be", "Be", "Be", "Be", "Be", "Be", "Be", "Be", "Be", "As", "As", "As", "In", "In", "In", "In", "In", "In", "P", "P", "P", "As", "As", "As", "In", "In", "In", "P", "P", "P", "In", "In", "In", "As", "As", "As", "In", "In", "In", "In", "P", "In", "P", "In", "P", "As", "As", "As", "In", "In", "In", "In", "P", "In", "P", "In", "P", "As", "As", "As", "In", "In", "In", "In", "P", "In", "P", "In", "P", "In", "In", "In", "As", "As", "As", "P", "P", "In", "P", "In", "In", "In", "In", "In", "As", "As", "As", "Be", "Be", "Be", "Be", "Be", "Be", "Be", "Be", "Be", "Be", "Be", "Be", "Be", "Be", "Be", "Be", "Be", "Be", "Be", "Be", "Be", "Be", "Be", "Be", "Be", "Be", "Be", "Be", "Be", "Be", "Be", "Be", "Be", "Be", "Be", "Be", "Be", "Be", "Be", "Be", "Be", "Be", "Be", "Be", "Be", "Be", "Be", "Be", "Be", "Be", "Be", "Be", "Be", "Be", "Be", "Be", "Be", "Be", "Be", "Be", "Be", "Be", "Be", "Be", "Be", "Be", "Be", "Be", "Be", "Be", "Be", "Be", "Be", "Be", "Be", "Be", "Be", "Be", "Be", "Be", "Be", "Be", "Be", "Be", "Be", "Be", "Be", "Be", "Be", "Be", "Be", "Be", "Be", "Be", "Be", "Be", "Be", "Be", "Be", "Be", "Be", "Be"], "cartesian_positions_angstrom": [[-3.876, 1.975, -17.835], [-6.119, 2.323, -17.81], [-1.622, 1.607, -17.821], [-9.875, 0.932, -17.808], [-10.622, 3.024, -17.811], [-12.113, 1.257, -17.801], [-2.368, 3.737, -17.805], [-8.384, 2.679, -17.783], [-3.126, 5.871, -17.78], [-7.627, 0.586, -17.769], [-9.116, 4.812, -17.76], [-0.867, 5.501, -17.758], [-11.374, 5.144, -17.755], [-4.611, 4.108, -17.767], [-5.356, 0.238, -17.748], [-0.13, 3.369, -17.759], [-6.854, 4.454, -17.729], [-2.661, 2.41, -16.11], [-7.196, 3.145, -16.057], [-4.908, 2.766, -16.054], [-10.149, 5.695, -16.026], [-0.437, 2.046, -16.024], [-8.681, 1.409, -16.009], [-1.907, 0.36, -16.014], [-10.924, 1.728, -15.998], [-9.416, 3.518, -15.988], [-4.118, 0.743, -15.979], [-11.664, 3.856, -15.987], [-6.416, 1.074, -15.946], [-1.158, 4.218, -15.967], [-3.356, 4.607, -15.945], [-5.612, 4.987, -15.896], [-7.879, 5.322, -15.888], [-12.388, 5.988, -15.853], [-12.709, 4.593, -13.857], [-4.413, 4.47, -13.837], [-8.394, 4.339, -13.855], [-2.127, 2.958, -13.787], [-10.64, 2.847, -13.749], [-6.33, 2.604, -13.722], [-8.533, -0.009, -11.761], [-4.238, 0.051, -11.726], [-0.012, 0.137, -11.708], [-2.148, 1.536, -11.666], [-10.606, 1.49, -11.62], [-6.397, 1.383, -11.538], [-0.005, 4.518, -9.61], [-4.24, 4.501, -9.587], [-8.504, 4.502, -9.58], [-6.377, 2.972, -9.531], [-2.123, 2.967, -9.532], [-10.621, 2.974, -9.525], [-10.626, 1.495, -7.424], [-2.122, 1.494, -7.427], [-6.37, 1.499, -7.422], [-4.249, 0.042, -7.45], [-0.002, 0.035, -7.453], [-8.496, 0.048, -7.448], [-8.496, 4.501, -5.309], [-4.248, 4.501, -5.309], [-12.744, 4.501, -5.309], [-10.62, 2.953, -5.309], [-6.372, 2.953, -5.309], [-2.124, 2.953, -5.309], [-8.496, 0.047, -3.186], [-10.62, 1.5, -3.186], [-4.248, 0.047, -3.186], [-6.372, 1.5, -3.186], [-12.744, 0.047, -3.186], [-2.124, 1.5, -3.186], [-8.496, 4.501, -1.062], [-4.248, 4.501, -1.062], [-12.744, 4.501, -1.062], [-10.62, 2.953, -1.062], [-6.372, 2.953, -1.062], [-2.124, 2.953, -1.062], [-8.496, 0.047, 1.062], [-10.62, 1.5, 1.062], [-4.248, 0.047, 1.062], [-6.372, 1.5, 1.062], [-12.744, 0.047, 1.062], [-2.124, 1.5, 1.062], [-8.496, 4.501, 3.186], [-4.248, 4.501, 3.186], [-12.744, 4.501, 3.186], [-10.62, 2.953, 3.186], [-6.372, 2.953, 3.186], [-2.124, 2.953, 3.186], [-8.496, 0.047, 5.309], [-10.62, 1.5, 5.309], [-4.248, 0.047, 5.309], [-6.372, 1.5, 5.309], [-12.744, 0.047, 5.309], [-2.124, 1.5, 5.309], [-6.368, 2.991, 7.408], [-10.632, 2.987, 7.414], [-2.122, 2.982, 7.412], [-8.492, 4.518, 7.456], [-0.011, 4.522, 7.459], [-4.246, 4.536, 7.478], [-10.645, 1.411, 9.432], [-2.109, 1.507, 9.516], [-8.478, 0.09, 9.582], [-6.383, 1.568, 9.543], [-4.261, 0.154, 9.58], [-0.029, 6.0, 9.658], [-10.555, 2.642, 11.613], [-2.166, 2.868, 11.645], [-6.378, 3.003, 11.659], [-8.641, 4.517, 11.696], [-12.639, 4.342, 11.749], [-4.225, 4.656, 11.766], [-3.934, 0.049, 13.755], [-12.186, 5.38, 13.768], [-9.907, 5.006, 13.794], [-7.667, 4.621, 13.829], [-10.692, 1.124, 13.845], [-3.184, 3.897, 13.885], [-0.975, 3.572, 13.877], [-5.469, 4.257, 13.875], [-6.203, 0.397, 13.895], [-2.461, 1.774, 13.889], [-1.688, 5.73, 13.897], [-4.707, 2.099, 13.912], [-8.412, 0.792, 13.911], [-9.203, 2.83, 13.916], [-11.464, 3.206, 13.948], [-0.204, 1.452, 13.916], [-6.945, 2.451, 13.983], [-1.985, 4.42, 15.654], [-8.725, 5.475, 15.645], [-10.982, 5.828, 15.648], [-10.223, 3.709, 15.661], [-6.473, 5.109, 15.669], [-0.492, 0.176, 15.662], [-7.984, 3.345, 15.674], [-4.991, 0.859, 15.676], [-3.485, 2.63, 15.684], [-12.49, 4.062, 15.67], [-4.237, 4.756, 15.664], [-2.745, 0.52, 15.664], [-1.236, 2.286, 15.691], [-11.72, 1.932, 15.692], [-5.717, 2.98, 15.713], [-9.486, 1.589, 15.696], [-7.219, 1.215, 15.71], [-5.45, 4.261, 17.454], [-4.697, 2.14, 17.464], [-3.946, 0.031, 17.437], [-7.696, 4.615, 17.446], [-6.946, 2.492, 17.474], [-6.195, 0.383, 17.46], [-9.95, 4.975, 17.432], [-9.199, 2.857, 17.462], [-8.444, 0.736, 17.458], [-12.194, 5.336, 17.437], [-11.44, 3.208, 17.448], [-10.697, 1.093, 17.458], [-1.698, 5.678, 17.454], [-0.954, 3.56, 17.45], [-0.2, 1.441, 17.465], [-3.195, 3.905, 17.442], [-2.447, 1.786, 17.464], [-5.733, 2.99, 19.244], [-4.985, 0.876, 19.23], [-4.234, 4.759, 19.23], [-7.981, 3.346, 19.239], [-7.233, 1.228, 19.24], [-6.485, 5.109, 19.229], [-10.231, 3.703, 19.232], [-9.481, 1.585, 19.246], [-8.731, 5.467, 19.228], [-12.483, 4.056, 19.23], [-11.729, 1.939, 19.241], [-10.983, 5.824, 19.225], [-1.982, 4.404, 19.231], [-1.234, 2.286, 19.244], [-0.487, 0.17, 19.227], [-3.484, 2.64, 19.238], [-2.732, 0.523, 19.228], [-5.447, 4.262, 21.014], [-4.699, 2.143, 21.013], [-3.951, 0.026, 21.0], [-7.698, 4.616, 21.018], [-6.946, 2.496, 21.02], [-6.197, 0.378, 21.001], [-9.949, 4.972, 21.011], [-9.197, 2.85, 21.03], [-8.449, 0.73, 21.009], [-12.194, 5.322, 21.004], [-11.444, 3.207, 21.015], [-10.695, 1.089, 21.016], [-1.701, 5.668, 21.006], [-0.948, 3.553, 21.017], [-0.197, 1.434, 21.012], [-3.2, 3.908, 21.012], [-2.448, 1.788, 21.02], [-5.732, 2.991, 22.801], [-4.984, 0.866, 22.766], [-4.236, 4.757, 22.781], [-7.983, 3.351, 22.82], [-7.233, 1.229, 22.787], [-6.484, 5.107, 22.786], [-10.23, 3.705, 22.81], [-9.484, 1.582, 22.801], [-8.735, 5.467, 22.792], [-12.485, 4.052, 22.793], [-11.731, 1.933, 22.798], [-10.984, 5.822, 22.779], [-1.985, 4.398, 22.805], [-1.24, 2.279, 22.805], [-0.49, 0.162, 22.775], [-3.483, 2.633, 22.796], [-2.734, 0.519, 22.778]]}}, {"contact_face": "(0001)", "contact_strains_percent": [5.5, -1.1], "area_angstrom2": 51.0, "formula": "As14Be88In26P12", "electron_barrier_eV": -0.44, "hole_barrier_eV": 1.19, "interface_energy_J_per_m2": 1.73, "k_mesh": [4, 4, 1], "largest_force_eV_per_angstrom": 0.107, "relaxation_settled": true, "thickest_mixed_layer_angstrom": 0.0, "contact_atoms": 88, "contact_atoms_over_3.6_angstrom_from_the_semiconductors": 66, "structure_from_the_learned_potential": {"lattice_angstrom": [[0.0, 6.001, 0.0], [-8.496, 0.0, 0.0], [0.098, -2.456, 42.343]], "species": ["Be", "Be", "Be", "Be", "Be", "Be", "Be", "Be", "Be", "Be", "Be", "Be", "Be", "Be", "Be", "Be", "Be", "Be", "Be", "Be", "Be", "Be", "As", "As", "In", "In", "In", "In", "P", "P", "As", "As", "In", "In", "P", "P", "In", "In", "As", "As", "In", "In", "In", "P", "In", "P", "As", "As", "In", "In", "In", "P", "In", "P", "As", "As", "In", "In", "In", "P", "In", "P", "In", "In", "As", "As", "P", "P", "In", "In", "In", "In", "As", "As", "Be", "Be", "Be", "Be", "Be", "Be", "Be", "Be", "Be", "Be", "Be", "Be", "Be", "Be", "Be", "Be", "Be", "Be", "Be", "Be", "Be", "Be", "Be", "Be", "Be", "Be", "Be", "Be", "Be", "Be", "Be", "Be", "Be", "Be", "Be", "Be", "Be", "Be", "Be", "Be", "Be", "Be", "Be", "Be", "Be", "Be", "Be", "Be", "Be", "Be", "Be", "Be", "Be", "Be", "Be", "Be", "Be", "Be", "Be", "Be", "Be", "Be", "Be", "Be", "Be", "Be"], "cartesian_positions_angstrom": [[-6.072, 2.127, -17.826], [-1.452, 1.064, -17.815], [-3.741, 1.594, -17.804], [-2.222, 3.234, -17.789], [-8.411, 2.692, -17.788], [-0.676, 4.888, -17.77], [-7.626, 0.526, -17.77], [-3.013, 5.425, -17.765], [-6.857, 4.34, -17.754], [-4.54, 3.781, -17.748], [-5.29, 5.985, -17.736], [-7.109, 2.971, -16.106], [-4.799, 2.405, -16.048], [-1.703, 5.785, -16.042], [-0.178, 1.394, -16.019], [-2.444, 1.867, -16.021], [-0.903, 3.567, -15.968], [-3.22, 4.113, -15.962], [-6.36, 0.88, -15.966], [-5.57, 4.676, -15.946], [-7.885, 5.245, -15.904], [-3.999, 0.271, -15.871], [-4.319, 4.598, -13.928], [-8.412, 4.443, -13.834], [-2.134, 2.909, -13.743], [-6.332, 2.734, -13.735], [-0.026, 0.054, -11.719], [-4.226, 0.068, -11.671], [-2.127, 1.52, -11.644], [-6.366, 1.442, -11.599], [-0.002, 4.515, -9.587], [-4.238, 4.491, -9.582], [-6.378, 2.972, -9.518], [-2.111, 2.966, -9.501], [-6.372, 1.498, -7.436], [-2.124, 1.486, -7.43], [-4.252, 0.047, -7.426], [0.003, 0.049, -7.422], [-4.248, 4.501, -5.309], [-8.496, 4.501, -5.309], [-6.372, 2.953, -5.309], [-2.124, 2.953, -5.309], [-4.248, 0.047, -3.186], [-6.372, 1.5, -3.186], [-8.496, 0.047, -3.186], [-2.124, 1.5, -3.186], [-4.248, 4.501, -1.062], [-8.496, 4.501, -1.062], [-6.372, 2.953, -1.062], [-2.124, 2.953, -1.062], [-4.248, 0.047, 1.062], [-6.372, 1.5, 1.062], [-8.496, 0.047, 1.062], [-2.124, 1.5, 1.062], [-4.248, 4.501, 3.186], [-8.496, 4.501, 3.186], [-6.372, 2.953, 3.186], [-2.124, 2.953, 3.186], [-4.248, 0.047, 5.309], [-6.372, 1.5, 5.309], [-8.496, 0.047, 5.309], [-2.124, 1.5, 5.309], [-6.362, 2.983, 7.377], [-2.144, 2.97, 7.393], [-0.004, 4.49, 7.467], [-4.252, 4.527, 7.479], [-2.134, 1.457, 9.491], [-6.391, 1.51, 9.498], [-0.002, 0.079, 9.542], [-4.285, 0.05, 9.627], [-6.416, 2.854, 11.616], [-2.066, 2.774, 11.621], [-4.195, 4.403, 11.717], [-0.05, 4.673, 11.838], [-8.284, 0.247, 13.763], [-3.688, 5.212, 13.782], [-7.477, 4.037, 13.835], [-1.366, 4.619, 13.835], [-5.221, 3.533, 13.839], [-2.147, 0.844, 13.837], [-6.728, 1.838, 13.89], [-5.97, 5.743, 13.887], [-0.58, 2.388, 13.893], [-4.426, 1.355, 13.917], [-2.898, 2.937, 13.988], [-2.376, 5.48, 15.624], [-6.234, 4.404, 15.631], [-7.776, 2.742, 15.643], [-4.692, 0.032, 15.643], [-0.843, 1.1, 15.642], [-0.052, 4.94, 15.644], [-3.924, 3.853, 15.657], [-1.579, 3.29, 15.66], [-7.019, 0.574, 15.66], [-5.466, 2.205, 15.677], [-3.124, 1.652, 15.694], [-6.76, 1.885, 17.458], [-5.985, 5.709, 17.433], [-5.215, 3.525, 17.431], [-0.576, 2.427, 17.44], [-8.305, 0.247, 17.432], [-7.533, 4.066, 17.423], [-2.893, 2.978, 17.444], [-2.12, 0.794, 17.445], [-1.35, 4.613, 17.427], [-4.44, 1.342, 17.449], [-3.669, 5.164, 17.432], [-7.006, 0.565, 19.219], [-6.232, 4.383, 19.209], [-5.46, 2.201, 19.229], [-0.823, 1.109, 19.218], [-0.052, 4.928, 19.213], [-7.776, 2.749, 19.218], [-3.142, 1.656, 19.229], [-2.371, 5.474, 19.206], [-1.599, 3.292, 19.217], [-4.687, 0.02, 19.218], [-3.917, 3.837, 19.218], [-6.757, 1.881, 21.01], [-5.985, 5.698, 20.989], [-5.212, 3.516, 21.003], [-0.576, 2.428, 20.998], [-8.301, 0.244, 20.999], [-7.528, 4.061, 20.996], [-2.896, 2.972, 21.003], [-2.122, 0.791, 21.0], [-1.35, 4.607, 20.986], [-4.44, 1.334, 21.007], [-3.667, 5.151, 20.994], [-7.0, 0.557, 22.775], [-6.227, 4.371, 22.774], [-5.457, 2.194, 22.796], [-0.824, 1.108, 22.782], [-0.052, 4.922, 22.77], [-7.777, 2.742, 22.789], [-3.148, 1.648, 22.791], [-2.366, 5.468, 22.75], [-1.602, 3.287, 22.778], [-4.684, 0.013, 22.772], [-3.917, 3.83, 22.788]]}, "structure_relaxed_in_r2scan": {"lattice_angstrom": [[0.0, 6.001, 0.0], [-8.496, 0.0, 0.0], [0.103, -2.473, 42.281]], "species": ["Be", "Be", "Be", "Be", "Be", "Be", "Be", "Be", "Be", "Be", "Be", "Be", "Be", "Be", "Be", "Be", "Be", "Be", "Be", "Be", "Be", "Be", "As", "As", "In", "In", "In", "In", "P", "P", "As", "As", "In", "In", "P", "P", "In", "In", "As", "As", "In", "In", "In", "P", "In", "P", "As", "As", "In", "In", "In", "P", "In", "P", "As", "As", "In", "In", "In", "P", "In", "P", "In", "In", "As", "As", "P", "P", "In", "In", "In", "In", "As", "As", "Be", "Be", "Be", "Be", "Be", "Be", "Be", "Be", "Be", "Be", "Be", "Be", "Be", "Be", "Be", "Be", "Be", "Be", "Be", "Be", "Be", "Be", "Be", "Be", "Be", "Be", "Be", "Be", "Be", "Be", "Be", "Be", "Be", "Be", "Be", "Be", "Be", "Be", "Be", "Be", "Be", "Be", "Be", "Be", "Be", "Be", "Be", "Be", "Be", "Be", "Be", "Be", "Be", "Be", "Be", "Be", "Be", "Be", "Be", "Be", "Be", "Be", "Be", "Be", "Be", "Be"], "cartesian_positions_angstrom": [[-6.068, 2.145, -17.812], [-1.456, 1.076, -17.804], [-3.747, 1.618, -17.806], [-2.219, 3.249, -17.784], [-8.421, 2.703, -17.787], [-0.673, 4.896, -17.754], [-7.631, 0.55, -17.764], [-3.017, 5.441, -17.739], [-6.852, 4.354, -17.734], [-4.552, 3.806, -17.743], [-5.289, 6.005, -17.714], [-7.134, 3.0, -16.105], [-4.78, 2.419, -16.055], [-1.698, 5.796, -16.039], [-0.182, 1.409, -16.014], [-2.452, 1.875, -16.03], [-0.909, 3.567, -15.993], [-3.244, 4.117, -15.955], [-6.383, 0.904, -15.954], [-5.558, 4.696, -15.932], [-7.888, 5.244, -15.897], [-3.986, 0.318, -15.89], [-4.332, 4.526, -13.883], [-8.389, 4.37, -13.814], [-2.136, 2.86, -13.778], [-6.298, 2.66, -13.752], [-0.025, 0.035, -11.76], [-4.22, 0.061, -11.713], [-2.124, 1.508, -11.636], [-6.368, 1.413, -11.567], [-0.006, 4.513, -9.588], [-4.236, 4.496, -9.588], [-6.375, 2.977, -9.539], [-2.114, 2.963, -9.518], [-6.371, 1.502, -7.426], [-2.123, 1.486, -7.418], [-4.252, 0.04, -7.453], [0.006, 0.041, -7.448], [-4.248, 4.501, -5.309], [-8.496, 4.501, -5.309], [-6.372, 2.953, -5.309], [-2.124, 2.953, -5.309], [-4.248, 0.047, -3.186], [-6.372, 1.5, -3.186], [-8.496, 0.047, -3.186], [-2.124, 1.5, -3.186], [-4.248, 4.501, -1.062], [-8.496, 4.501, -1.062], [-6.372, 2.953, -1.062], [-2.124, 2.953, -1.062], [-4.248, 0.047, 1.062], [-6.372, 1.5, 1.062], [-8.496, 0.047, 1.062], [-2.124, 1.5, 1.062], [-4.248, 4.501, 3.186], [-8.496, 4.501, 3.186], [-6.372, 2.953, 3.186], [-2.124, 2.953, 3.186], [-4.248, 0.047, 5.309], [-6.372, 1.5, 5.309], [-8.496, 0.047, 5.309], [-2.124, 1.5, 5.309], [-6.355, 2.986, 7.407], [-2.136, 2.979, 7.422], [0.004, 4.503, 7.456], [-4.248, 4.538, 7.472], [-2.123, 1.447, 9.48], [-6.371, 1.517, 9.516], [0.022, 0.088, 9.565], [-4.268, 0.035, 9.675], [-6.433, 2.851, 11.666], [-2.014, 2.715, 11.661], [-4.172, 4.33, 11.716], [-0.065, 4.643, 11.8], [-8.276, 0.258, 13.785], [-3.7, 5.208, 13.793], [-7.485, 4.034, 13.861], [-1.354, 4.621, 13.846], [-5.218, 3.523, 13.889], [-2.167, 0.849, 13.842], [-6.735, 1.842, 13.91], [-5.97, 5.756, 13.908], [-0.578, 2.38, 13.909], [-4.427, 1.355, 13.94], [-2.902, 2.961, 13.996], [-2.387, 5.476, 15.623], [-6.234, 4.402, 15.635], [-7.79, 2.748, 15.665], [-4.682, 0.036, 15.658], [-0.841, 1.099, 15.648], [-0.051, 4.938, 15.642], [-3.934, 3.858, 15.668], [-1.576, 3.284, 15.678], [-7.036, 0.58, 15.666], [-5.462, 2.2, 15.694], [-3.13, 1.659, 15.695], [-6.761, 1.88, 17.452], [-5.985, 5.71, 17.418], [-5.213, 3.516, 17.433], [-0.573, 2.415, 17.439], [-8.303, 0.24, 17.424], [-7.538, 4.06, 17.42], [-2.892, 2.967, 17.439], [-2.126, 0.795, 17.434], [-1.349, 4.606, 17.416], [-4.434, 1.332, 17.45], [-3.676, 5.157, 17.415], [-7.009, 0.573, 19.208], [-6.236, 4.391, 19.194], [-5.459, 2.205, 19.218], [-0.826, 1.117, 19.203], [-0.054, 4.934, 19.199], [-7.779, 2.753, 19.212], [-3.147, 1.665, 19.221], [-2.372, 5.481, 19.188], [-1.597, 3.295, 19.207], [-4.687, 0.026, 19.199], [-3.917, 3.844, 19.203], [-6.754, 1.875, 20.991], [-5.984, 5.693, 20.958], [-5.21, 3.515, 20.986], [-0.577, 2.427, 20.983], [-8.301, 0.239, 20.97], [-7.528, 4.062, 20.972], [-2.894, 2.968, 20.978], [-2.12, 0.785, 20.974], [-1.351, 4.607, 20.961], [-4.442, 1.335, 20.983], [-3.666, 5.151, 20.965], [-6.998, 0.561, 22.746], [-6.228, 4.39, 22.742], [-5.459, 2.211, 22.774], [-0.822, 1.117, 22.744], [-0.059, 4.932, 22.732], [-7.775, 2.749, 22.762], [-3.15, 1.656, 22.76], [-2.363, 5.476, 22.721], [-1.605, 3.299, 22.749], [-4.689, 0.027, 22.729], [-3.918, 3.84, 22.757]]}}, {"contact_face": "(10-11)", "contact_strains_percent": [6.0, 4.5], "area_angstrom2": 51.0, "formula": "As12Be78In24P16", "electron_barrier_eV": -0.34, "hole_barrier_eV": 1.09, "interface_energy_J_per_m2": 1.33, "k_mesh": [4, 4, 1], "largest_force_eV_per_angstrom": 0.07, "relaxation_settled": true, "thickest_mixed_layer_angstrom": 0.0, "contact_atoms": 78, "contact_atoms_over_3.6_angstrom_from_the_semiconductors": 50, "structure_from_the_learned_potential": {"lattice_angstrom": [[4.248, 6.001, 0.0], [-4.248, 6.001, 0.0], [1.991, 2.396, 40.576]], "species": ["Be", "Be", "Be", "Be", "Be", "Be", "Be", "Be", "Be", "Be", "Be", "Be", "Be", "Be", "Be", "Be", "Be", "Be", "Be", "In", "P", "P", "P", "As", "As", "In", "In", "P", "In", "In", "P", "As", "As", "In", "In", "In", "P", "In", "P", "As", "As", "In", "In", "In", "P", "In", "P", "As", "As", "In", "In", "In", "P", "In", "P", "In", "In", "As", "As", "P", "In", "In", "P", "In", "In", "As", "As", "P", "P", "P", "In", "Be", "Be", "Be", "Be", "Be", "Be", "Be", "Be", "Be", "Be", "Be", "Be", "Be", "Be", "Be", "Be", "Be", "Be", "Be", "Be", "Be", "Be", "Be", "Be", "Be", "Be", "Be", "Be", "Be", "Be", "Be", "Be", "Be", "Be", "Be", "Be", "Be", "Be", "Be", "Be", "Be", "Be", "Be", "Be", "Be", "Be", "Be", "Be", "Be", "Be", "Be", "Be", "Be", "Be", "Be", "Be", "Be", "Be", "Be"], "cartesian_positions_angstrom": [[0.292, 11.091, -15.133], [0.286, 1.461, -15.142], [0.302, 8.724, -15.124], [0.263, 3.896, -15.11], [0.286, 6.306, -15.064], [2.586, 3.858, -14.883], [-1.64, 7.515, -14.872], [-1.656, 2.685, -14.87], [2.568, 6.319, -14.838], [-1.684, 5.132, -14.746], [1.279, 2.694, -13.548], [1.37, 4.974, -13.458], [1.275, 7.512, -13.442], [1.292, 9.835, -13.381], [-2.977, 6.418, -13.356], [-0.756, 8.794, -13.168], [-0.652, 1.498, -13.168], [-0.634, 3.989, -12.98], [-0.769, 6.454, -12.888], [3.66, 5.18, -12.158], [2.324, 8.601, -11.942], [-2.077, 7.767, -11.849], [0.472, 5.393, -11.603], [-0.106, 10.547, -9.583], [0.109, 4.425, -9.523], [2.057, 9.101, -9.477], [-2.05, 8.799, -9.463], [2.136, 7.549, -7.462], [4.202, 6.032, -7.429], [0.057, 6.068, -7.425], [-2.125, 7.402, -7.382], [0.0, 10.502, -5.309], [0.0, 4.501, -5.309], [-2.124, 8.954, -5.309], [2.124, 8.954, -5.309], [0.0, 0.047, -3.186], [-2.124, 7.501, -3.186], [0.0, 6.048, -3.186], [2.124, 7.501, -3.186], [0.0, 10.502, -1.062], [0.0, 4.501, -1.062], [-2.124, 8.954, -1.062], [2.124, 8.954, -1.062], [0.0, 0.047, 1.062], [-2.124, 7.501, 1.062], [0.0, 6.048, 1.062], [2.124, 7.501, 1.062], [0.0, 10.502, 3.186], [0.0, 4.501, 3.186], [-2.124, 8.954, 3.186], [2.124, 8.954, 3.186], [0.0, 0.047, 5.309], [-2.124, 7.501, 5.309], [0.0, 6.048, 5.309], [2.124, 7.501, 5.309], [2.115, 8.988, 7.397], [-2.13, 8.937, 7.414], [0.014, 4.498, 7.438], [-0.028, 10.506, 7.465], [-2.136, 7.402, 9.499], [0.04, 6.044, 9.551], [4.164, 6.09, 9.563], [2.096, 7.576, 9.561], [-2.205, 8.807, 11.578], [-2.065, 3.115, 11.586], [-0.12, 10.434, 11.644], [0.103, 4.554, 11.704], [3.752, 5.411, 13.715], [-2.193, 7.775, 13.965], [1.906, 8.616, 14.053], [0.576, 5.185, 14.278], [-3.502, 6.458, 15.01], [0.614, 10.003, 15.093], [0.638, 7.51, 15.285], [0.737, 2.796, 15.288], [-1.291, 6.427, 15.468], [-1.314, 3.844, 15.499], [2.95, 7.522, 15.553], [2.866, 4.978, 15.572], [-1.297, 8.701, 15.666], [-2.582, 5.14, 16.864], [1.663, 6.324, 16.953], [1.637, 8.687, 16.988], [1.645, 3.863, 16.999], [-2.624, 7.519, 16.992], [3.946, 6.313, 17.18], [-0.281, 9.902, 17.222], [-0.319, 2.727, 17.24], [-0.304, 7.466, 17.258], [-0.31, 5.095, 17.246], [2.619, 5.104, 18.609], [-1.621, 8.699, 18.659], [-1.652, 6.287, 18.638], [-1.657, 3.914, 18.629], [2.627, 7.498, 18.651], [-3.572, 5.11, 18.929], [0.684, 8.706, 18.966], [0.681, 6.31, 18.943], [0.672, 3.89, 18.96], [0.675, 1.497, 18.958], [-0.656, 9.904, 20.332], [-0.655, 7.512, 20.336], [-0.656, 5.104, 20.319], [-0.659, 2.69, 20.337], [3.593, 6.302, 20.333], [-2.598, 3.905, 20.651], [1.652, 7.5, 20.667], [1.655, 5.107, 20.646], [1.652, 2.701, 20.673], [-2.596, 6.299, 20.657], [0.324, 8.699, 22.046], [0.322, 6.307, 22.03], [0.32, 3.901, 22.02], [0.32, 1.498, 22.046], [0.323, 11.101, 22.023], [-1.618, 2.697, 22.361], [2.629, 6.299, 22.357], [2.631, 3.91, 22.358], [-1.618, 7.5, 22.372], [-1.618, 5.09, 22.355], [1.298, 7.506, 23.763], [1.288, 5.099, 23.723], [1.293, 2.704, 23.745], [-2.946, 6.286, 23.735], [1.3, 9.893, 23.736], [-0.646, 1.496, 24.082], [3.594, 5.093, 24.034], [-0.621, 8.682, 24.058], [-0.617, 6.31, 24.058], [-0.651, 3.891, 24.04]]}, "structure_relaxed_in_r2scan": {"lattice_angstrom": [[4.248, 6.001, 0.0], [-4.248, 6.001, 0.0], [2.046, 2.41, 40.541]], "species": ["Be", "Be", "Be", "Be", "Be", "Be", "Be", "Be", "Be", "Be", "Be", "Be", "Be", "Be", "Be", "Be", "Be", "Be", "Be", "In", "P", "P", "P", "As", "As", "In", "In", "P", "In", "In", "P", "As", "As", "In", "In", "In", "P", "In", "P", "As", "As", "In", "In", "In", "P", "In", "P", "As", "As", "In", "In", "In", "P", "In", "P", "In", "In", "As", "As", "P", "In", "In", "P", "In", "In", "As", "As", "P", "P", "P", "In", "Be", "Be", "Be", "Be", "Be", "Be", "Be", "Be", "Be", "Be", "Be", "Be", "Be", "Be", "Be", "Be", "Be", "Be", "Be", "Be", "Be", "Be", "Be", "Be", "Be", "Be", "Be", "Be", "Be", "Be", "Be", "Be", "Be", "Be", "Be", "Be", "Be", "Be", "Be", "Be", "Be", "Be", "Be", "Be", "Be", "Be", "Be", "Be", "Be", "Be", "Be", "Be", "Be", "Be", "Be", "Be", "Be", "Be", "Be"], "cartesian_positions_angstrom": [[0.252, 11.079, -15.12], [0.274, 1.471, -15.113], [0.278, 8.715, -15.101], [0.239, 3.882, -15.083], [0.247, 6.319, -15.05], [2.558, 3.872, -14.855], [-1.68, 7.515, -14.869], [-1.686, 2.679, -14.865], [2.544, 6.305, -14.802], [-1.703, 5.138, -14.714], [1.273, 2.701, -13.525], [1.362, 4.991, -13.459], [1.274, 7.528, -13.45], [1.266, 9.796, -13.373], [-2.984, 6.46, -13.336], [-0.739, 8.778, -13.198], [-0.672, 1.488, -13.191], [-0.652, 4.01, -12.942], [-0.775, 6.443, -12.894], [3.658, 5.16, -12.205], [2.347, 8.587, -11.936], [-2.033, 7.789, -11.845], [0.458, 5.397, -11.568], [-0.102, 10.573, -9.595], [0.1, 4.395, -9.501], [2.041, 9.084, -9.478], [-2.03, 8.794, -9.468], [2.134, 7.545, -7.431], [4.208, 6.032, -7.443], [0.058, 6.06, -7.44], [-2.12, 7.407, -7.356], [0.0, 10.502, -5.309], [0.0, 4.501, -5.309], [-2.124, 8.954, -5.309], [2.124, 8.954, -5.309], [0.0, 0.047, -3.186], [-2.124, 7.501, -3.186], [0.0, 6.048, -3.186], [2.124, 7.501, -3.186], [0.0, 10.502, -1.062], [0.0, 4.501, -1.062], [-2.124, 8.954, -1.062], [2.124, 8.954, -1.062], [0.0, 0.047, 1.062], [-2.124, 7.501, 1.062], [0.0, 6.048, 1.062], [2.124, 7.501, 1.062], [0.0, 10.502, 3.186], [0.0, 4.501, 3.186], [-2.124, 8.954, 3.186], [2.124, 8.954, 3.186], [0.0, 0.047, 5.309], [-2.124, 7.501, 5.309], [0.0, 6.048, 5.309], [2.124, 7.501, 5.309], [2.112, 8.987, 7.412], [-2.139, 8.94, 7.428], [0.005, 4.51, 7.435], [-0.033, 10.513, 7.459], [-2.151, 7.406, 9.484], [0.025, 6.038, 9.574], [4.157, 6.075, 9.583], [2.088, 7.568, 9.541], [-2.247, 8.796, 11.599], [-2.071, 3.087, 11.605], [-0.132, 10.4, 11.636], [0.074, 4.574, 11.729], [3.745, 5.394, 13.702], [-2.262, 7.786, 13.98], [1.854, 8.587, 14.062], [0.54, 5.154, 14.349], [-3.525, 6.445, 15.031], [0.609, 10.01, 15.076], [0.622, 7.493, 15.32], [0.686, 2.776, 15.333], [-1.315, 6.458, 15.47], [-1.318, 3.798, 15.505], [2.923, 7.539, 15.583], [2.837, 4.996, 15.593], [-1.326, 8.71, 15.657], [-2.599, 5.141, 16.846], [1.649, 6.312, 16.937], [1.628, 8.69, 16.991], [1.635, 3.878, 16.983], [-2.619, 7.523, 17.008], [3.948, 6.324, 17.182], [-0.293, 9.887, 17.218], [-0.334, 2.72, 17.236], [-0.327, 7.479, 17.246], [-0.308, 5.094, 17.256], [2.6, 5.103, 18.604], [-1.629, 8.695, 18.657], [-1.646, 6.303, 18.636], [-1.648, 3.904, 18.627], [2.623, 7.504, 18.642], [-3.578, 5.108, 18.923], [0.679, 8.712, 18.97], [0.679, 6.315, 18.948], [0.664, 3.885, 18.954], [0.669, 1.496, 18.977], [-0.658, 9.912, 20.32], [-0.656, 7.512, 20.343], [-0.669, 5.101, 20.294], [-0.657, 2.691, 20.342], [3.592, 6.296, 20.325], [-2.592, 3.898, 20.649], [1.656, 7.501, 20.658], [1.663, 5.103, 20.642], [1.656, 2.711, 20.67], [-2.59, 6.294, 20.654], [0.327, 8.703, 22.03], [0.324, 6.306, 22.016], [0.323, 3.896, 22.012], [0.319, 1.501, 22.035], [0.332, 11.104, 22.015], [-1.604, 2.696, 22.358], [2.636, 6.311, 22.348], [2.636, 3.91, 22.341], [-1.596, 7.502, 22.382], [-1.607, 5.092, 22.327], [1.314, 7.512, 23.753], [1.303, 5.111, 23.702], [1.306, 2.711, 23.733], [-2.928, 6.284, 23.715], [1.319, 9.901, 23.704], [-0.614, 1.506, 24.071], [3.613, 5.098, 24.019], [-0.616, 8.702, 24.046], [-0.615, 6.304, 24.042], [-0.636, 3.908, 24.035]]}}], "notes_on_the_results": {"notes": ["in cell 3 the two interfaces together are rich in the semiconductor's anions, as the search could choose among a face's endings and add atoms; a real contact with fewer to draw on could have another barrier", "at electron barriers under 0.10 eV the Fermi level is inside r²SCAN's own conduction band, whose electrons may hold the barrier up", "the search could add or remove atoms at the chemical potentials given, as if from a reservoir, and the interface energy includes what that gained; had the two crystals been their only source, with pure elements left over or the alloy's proportions shifted, the same cells would give 1.66 J/m², or less if those elements reacted in turn"]}, "run_times": ["structure search with the learned potential PET-MAD, 3 runs (130 to 214 atoms): 764 to 1,105 s each on 16 vCPUs (AMD EPYC, Intel Xeon).", "r²SCAN relaxation in our DFT code, 3 runs (130 to 214 atoms): 78 to 274 s each on 16 vCPUs (AMD EPYC, Intel Xeon).", "r²SCAN single point in our DFT code (214 atoms): 733 s on 16 vCPUs (AMD EPYC).", "r²SCAN single point in our DFT code, 2 runs (130 to 140 atoms): 97 to 118 s each on 16 vCPUs (AMD EPYC)."]}